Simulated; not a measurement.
{"formula": "Ti3Rh5", "space_group": "Pbam", "property": "orbital make-up of the electronic states", "method": {"name": "r²SCAN, with Löwdin's projections of the states", "program": "our DFT code", "known_error": "In our tests on 61 crystals, our DFT code and VASP agreed within 0.05 eV on a centre and 1 point on a share nine times in ten, but another choice of orbitals often changes a share by 10 to 60% of itself, and typically moves a centre by 0.1 eV, or by 0.3 for an early metal's d and 0.7 for a metal's p."}, "notes": ["Our DFT code projects the states on free atoms' orbitals, made orthogonal by Löwdin's method, and our own script averages over energy, so counts and shares are approximate.", "A shell's centre is the mean energy of the middle 80% of its filled states, over all its element's atoms, and its marks are the means around their 10% and 90% points. Its count includes its share of the bonds, so a formally empty shell has one too.", "Energies are from the Fermi level, and states are counted down to −12 eV, or −17 for Ti 3d. A shell may have gaps between its marks, so its centre is a mean and needn't be a level. Weight in a distant band can pull a mark far out, and the centre too.", "Densities of states are of both spins, and are converged to about 5%, except beside narrow peaks and in dips. Those at the Fermi level are averaged over about 0.1 eV, so beside a steep edge they take in its tail.", "The rest of the states lies in shells that aren't named, such as most elements' outer s, or in no orbital, as between the atoms. Most metals' empty p shells aren't projected on, so their neighbours' counts and shares take in part of that weight."], "caution": "The crystal's structure or ground state is in some doubt; see the notes after the results.", "structure": {"cell": {"a": 5.372, "b": 10.418, "c": 4.102}, "sites": [["Ti", "2a", 0, 0, 0], ["Ti", "4h", 0.1595, 0.3562, 0.5], ["Rh", "2c", 0, 0.5, 0], ["Rh", "4g", 0.1065, 0.7649, 0], ["Rh", "4h", 0.1863, 0.107, 0.5]], "relaxed_in": "r²SCAN", "starting_structure": "a measured one from the Crystallography Open Database"}, "values": {"filled_shells": {"Ti 3d": {"electrons_per_atom": 2.7, "centre_eV": -2.77, "lower_mark_eV": -4.8, "upper_mark_eV": -0.7}, "Rh 4d": {"electrons_per_atom": 8.3, "centre_eV": -3.03, "lower_mark_eV": -4.8, "upper_mark_eV": -1.1}}, "states_at_the_fermi_level_per_eV_per_atom": 0.49, "mean_states_per_eV_per_atom_in_ranges_from_the_fermi_level": {"−1.5 to 0 eV": 0.79, "−0.3 to 0 eV": 0.61, "0 to 0.3 eV": 0.35, "0 to 1.5 eV": 0.98}, "shares_at_the_fermi_level_percent": {"Rh 4d": 53, "Ti 3d": 31, "the rest": 16}, "states_at_the_fermi_level_per_eV_per_atom_of_its_element": {"Ti 3d": 0.4, "Rh 4d": 0.42}}, "ground_state": {"method": "r²SCAN", "program": "our DFT code", "energy_above_hull_meV_per_atom": 0, "magnetic_order": "none"}, "notes_on_the_results": {"notes": ["Within 1.5 eV of the Fermi level the density of states, per eV and atom and averaged over about 0.1 eV, is highest (1.79) at the upper end of that range. Within 1.5 eV of the Fermi level it is lowest (0.27) at +0.30 eV.", "The remaining notes are on the crystal's structure and ground state.", "Learned potentials relaxed some other structures of this formula and put them higher, and DFT didn't calculate them, so one may still be lower."]}, "run_times": {"this_property": ["Our DFT code, r²SCAN single point with density of states (16 atoms, 252 k-points, 1,344-point k-mesh for the density of states): 75 s on 16 vCPUs (Intel Xeon)."]}}